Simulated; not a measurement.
{"formula": "SbAsTeSe2", "space_group": "R3m", "property": "point defect", "of": {"defect": "Se vacancy", "site": ["Se", "3a", 0, 0, 0.3875]}, "method": {"name": "DD-RSH-CAM supercell at one k-point, with the atoms held where r²SCAN+rVV10 left them after a search in PBEsol, and corrected for its size", "program": "VASP 6.6.1, with our DFT code for the band gap and the permittivities, and pydefect 0.10.1 for the correction", "known_error": "Seven anion vacancies' levels were 0.2 eV from measured ones on average."}, "notes": ["A shallow level's depth isn't the hybrid's own, since the model takes its mass and permittivity from the study in r²SCAN.", "The remaining notes are on the crystal's structure and ground state.", "The ground state's two gaps alone don't show whether spin–orbit coupling has inverted the bands.", "Without spin–orbit coupling, a narrow gap in r²SCAN+rVV10 of a compound of Sb, Te, Hg or Tl can be too wide as well as too narrow.", "With spin–orbit coupling a gap in r²SCAN+rVV10 is usually too narrow, unless the bands are inverted, so it needn't be nearer the real one than the gap without."], "caution": "Some of these results are doubtful; see the notes after them.", "structure": {"cell": {"a": 3.994, "c": 29.117}, "sites": [["Sb", "3a", 0, 0, 0], ["As", "3a", 0, 0, 0.2115], ["Te", "3a", 0, 0, 0.8235], ["Se", "3a", 0, 0, 0.3875], ["Se", "3a", 0, 0, 0.6035]], "relaxed_in": "r²SCAN+rVV10", "starting_structure": "a calculated one, made by putting other elements into a structure from the Materials Project or the Crystallography Open Database and relaxing it with the learned potential PET-OMat"}, "values": {"host_band_gap_eV": 0.33, "stable_charges": [2, 1, 0], "further_charges_may_be_stable": true, "transition_levels": [{"charges": "+2/+1", "above_valence_band_eV": 0.33, "below_conduction_band_eV": 0.0, "kind": "shallow donor"}, {"charges": "+1/0", "above_valence_band_eV": 0.33, "below_conduction_band_eV": 0.0, "kind": "shallow donor"}]}, "ground_state": {"method": "r²SCAN+rVV10", "program": "our DFT code", "energy_above_hull_meV_per_atom": 6, "magnetic_order": "none"}, "notes_on_the_results": {"notes": ["Those differ slightly, which adds to the error of any difference between the runs, and can by itself fail a check.", "Charges from +2 to 0 were calculated, in a supercell of 50 atoms whose images lie 10.6 Å apart. There, at one mean-value k-point, away from Γ, VASP relaxed eight defect structures with PBEsol, and then, with r²SCAN+rVV10, the best at each charge that the defect held. A relaxation stops, often at its first step in the second functional, once it is predicted to gain under 4 meV more in the first or 8 meV in the second, and that gain is counted. One that runs out of steps may have up to 50 meV left. The size correction (after Kumagai and Oba) uses a static permittivity of 20 to over 200 by axis, from our DFT code's perturbation theory with r²SCAN. That functional gives this crystal a direct gap of only 0.30 eV, so the permittivity is a rough one, from a coarse k-mesh that avoids the points of high symmetry. Of two sites it is on the one that is lowest at a charge of +2, by 0.26 eV in PBEsol. Its other charges were started only there, and on another site its levels may differ.", "VASP then ran DD-RSH-CAM on two of the defect's structures and on the perfect cell, with the atoms held. Those are the states that were stable in r²SCAN or might become so, and the hybrid hasn't tested any other charge. The valence-band top is the perfect cell's highest level, moved by r²SCAN's step from its k-point to the true top, and the gap of 0.3 eV is DD-RSH-CAM's by our DFT code. These values leave out spin–orbit coupling, which narrows the ground state's gap by 0.13 eV. DD-RSH-CAM's share of exact exchange falls from 100% at short range to 3% at long range, which is the inverse of the crystal's electronic permittivity, and is half way between at 0.4 Å.", "As the Fermi level rises through the gap, the defect's charge seems to go from +2 to +1, then 0. (+2/+1) is shallow: no deeper state of its electron was found, and a hydrogen-like model with a calculated band mass of 0.14 free-electron masses binds it by under 0.01 eV. (+1/0) is shallow: no deeper state of its electron was found, and a hydrogen-like model with a calculated band mass of 0.14 free-electron masses binds it by under 0.01 eV. No negative state was found to be stable in the gap.", "Counting from the valence-band top, the study from r²SCAN+rVV10's energies, in HSE06's gap of 0.5 eV, has (+2/0) at 0.39 eV. That puts (+2/0) 0.10 eV below HSE06's conduction-band bottom.", "At a charge of +2, its 3 nearest Sb (at first 2.79 Å away) move about 0.05 Å outwards.", "No run was made at a negative charge, since the search stops where PBEsol shows no level of the defect's own for more electrons, so such a state isn't ruled out.", "The study in r²SCAN has these doubts, which the hybrid hasn't tested. A separate search, for the crystal's doping limits, found this defect lower, with a formation energy at the valence-band top of 2.06 eV at a charge of −2, though perhaps on another site. So a stable charge or a level may be missing or wrong here."]}, "run_times": {"this_property": ["Our DFT code, r²SCAN DFPT permittivity and Born charges with their ground state (5 atoms, 392 k-points, further k-points of its own for the field's response): 62 s on 16 vCPUs (AMD EPYC).", "Our DFT code, RPA@r²SCAN dielectric matrix at one q-point with its ground state (5 atoms, 4 k-points, 1,204 empty bands, 150 eV screening cutoff): 9 s on 16 vCPUs (Intel Xeon).", "Our DFT code, DD-RSH-CAM single point (5 atoms, 121 k-points): 44 s on 16 vCPUs (Intel Xeon).", "Our DFT code, DD-RSH-CAM's screened stand-in single point with band energies, 3 runs (5 atoms, 121 k-points): from 46 s (bands at 3 k-points) to 2.4 min (bands at 7 k-points) on 16 vCPUs, summing to 4.2 min.", "Our DFT code, r²SCAN single point, 2 runs (5 atoms): 6 s (100 k-points) and 8 s (392 k-points) on 4 vCPUs (AMD EPYC).", "Our DFT code, r²SCAN single point with band energies, 3 runs (5 atoms, 200 k-points): from 6 s (bands at 3 k-points) to 18 s (bands at 104 k-points) on 4 vCPUs (AMD EPYC), summing to 32 s.", "Our DFT code, HSE06 single point with band energies (5 atoms, 121 k-points, bands at 6 k-points): 71 s on 16 vCPUs (Intel Xeon).", "Our DFT code, r²SCAN single point with band energies (5 atoms, 169 k-points, bands at 4 k-points): 5 s on 4 vCPUs (AMD EPYC 9R45).", "Our DFT code, r²SCAN DFPT permittivity and Born charges with their ground state (5 atoms, 100 k-points): 3.9 min on 4 vCPUs (AMD EPYC 9R45).", "Our DFT code, r²SCAN DFPT Γ-point phonons with their ground state (5 atoms, 100 k-points): 17 min on 4 vCPUs (Intel Xeon Platinum 8375C).", "pydefect, finite-size charge corrections, 7 runs: 2 to 4 s each on 4 vCPUs (AMD EPYC), summing to 18 s.", "Its runs, timed or not, include those on the perfect crystal, and the semilocal search for the defect's structures."]}}